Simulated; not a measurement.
{"formula": "U2O3Br4", "space_group": "C2/m", "property": "band gap", "method": {"name": "HSE06, without phonons or spin–orbit coupling", "program": "dft", "known_error": "We have no test on such magnets, and in our tests on four magnetic dioxides of actinides HSE06 missed the measured gap by 0.3 eV on average."}, "notes": ["Whether the gap is direct is judged in the zone of the magnetic cell, which is twice as large as the crystal's primitive cell and folds its bands.", "Spin–orbit coupling, which is left out, splits a partly filled f shell, and may change this gap markedly.", "The remaining notes are on the crystal's structure and ground state.", "A partly filled 5f shell has several states in r²SCAN, and a calculation can end in one that is up to 0.1 eV per atom above the lowest, with another gap and another ranking of the magnetic orders.", "The ground state's moments on uranium are the spins alone, without the orbital moments that spin–orbit coupling brings. The real moments on uranium, and their order, may be quite different, or they may vanish.", "r²SCAN puts the filled 5f levels of uranium too high and the empty ones too low, so the real gap may be much wider than r²SCAN's, as it was by 1.5 to 2 eV in our tests of three dioxides.", "r²SCAN+rVV10 can choose the wrong magnetic order, or give one to a crystal that really has none."], "structure": {"cell": {"a": 17.37, "b": 4.102, "c": 7.56, "beta": 108.3}, "sites": [["U", "4i", 0.0571, 0, 0.2822], ["O", "2a", 0, 0, 0], ["O", "4i", 0.4456, 0, 0.7091], ["Br", "4i", 0.1035, 0, 0.6832], ["Br", "4i", 0.2052, 0, 0.2488]], "relaxed_in": "r²SCAN+rVV10", "starting_structure": "a calculated one from the Alexandria database"}, "values": {"band_gap_eV": 2.79, "gap_type": "direct", "least_direct_gap_eV": 2.79, "band_gap_with_spin_orbit_eV": null}, "ground_state": {"method": "r²SCAN+rVV10", "program": "dft", "energy_above_hull_meV_per_atom": 35, "band_gap_eV": 1.33, "band_gap_with_spin_orbit_eV": 1.02, "magnetic_order": "antiferromagnetic"}, "notes_on_the_results": {"notes": ["HSE06 with spin–orbit coupling isn't set up here for magnets. The change that the coupling makes in r²SCAN+rVV10 would leave a gap of 2.48 eV, but what it does to this partly filled shell there needn't hold in HSE06.", "The remaining notes are on the crystal's structure and ground state.", "The crystal's relaxation began in space group P-1 with 9 atoms in the primitive cell, and ended within 0.03 Å of the higher symmetry of space group C2/m."]}, "run_times": {"this_property": ["HSE06 single point with band energies, 2 runs (18 atoms, 18 k-points, bands at 7 k-points, spin-polarised): 4.1 to 11 min each on 32 vCPUs (AMD EPYC).", "PBEsol+U single point, 2 runs (18 atoms, 6 k-points, spin-polarised): 10 to 24 s each on 4 vCPUs.", "PBEsol+U search for the lowest filling of the orbitals (18 atoms, 6 k-points, spin-polarised, light settings): 1.7 min on 4 vCPUs (Intel Xeon 6975P-C).", "Together these used 8.3 vCPU-hours."]}}